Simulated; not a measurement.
{"formula": "KNiTiS3", "space_group": "P2_1/m", "property": "refractive index and optical absorption", "method": {"name": "r²SCAN by independent particles, moved to HSE06's gap, without excitons, local fields, phonons or spin–orbit coupling", "program": "dft", "known_error": "We have no test on magnets, and in our tests on 54 other crystals with direct gaps over 1.2 eV, it missed the refractive index measured below the gap by 3% on average."}, "notes": ["HSE06 can open a false gap in a magnetic chalcogenide, pnictide or intermetallic compound of V, Cr, Fe, Co or Ni that is really a metal, or make a real gap far too wide: in one of our tests three times the measured one.", "The onsets share the error of HSE06's gap. In our tests on 44 magnetic insulators of 3d metals, HSE06 missed the measured gap, mostly an edge of absorption, by 0.7 eV on average, and was usually too wide.", "The remaining notes are on the crystal's structure and ground state.", "r²SCAN's large moments can open a gap in a chalcogenide or pnictide of Fe, Co or Ni that is really a metal, as FeSe is, though a real gap may also be over twice as wide.", "r²SCAN can choose the wrong magnetic order, or give one to a crystal that really has none."], "caution": "Some of these results are doubtful; see the notes after them.", "structure": {"cell": {"a": 8.302, "b": 3.566, "c": 8.99, "beta": 113.09}, "sites": [["K", "2e", 0.2279, 0.25, 0.2508], ["Ni", "2e", 0.0825, 0.25, 0.5963], ["Ti", "2e", 0.6875, 0.25, 0.1615], ["S", "2e", 0.1212, 0.25, 0.8585], ["S", "2e", 0.5287, 0.25, 0.8587], ["S", "2e", 0.7777, 0.25, 0.4493]], "relaxed_in": "r²SCAN", "starting_structure": "a calculated one from the Alexandria database"}, "values": {"refractive_index_at_long_wavelengths": 3.12, "electronic_permittivity": 9.73, "refractive_index_at_589_nm": 3.33, "refractive_index_at_589_nm_by_polarisation": {"at 28° from a": 2.54, "at 5° from b": 3.4, "at 51° from c": 3.94}, "birefringence_at_long_wavelengths": 1.152, "birefringence_at_589_nm": 1.404, "abbe_number": null, "onset_of_direct_absorption_at_1_per_μm_eV": 1.14, "onset_above_band_gap_eV": 0.09, "onset_of_direct_absorption_at_10_per_μm_eV": 1.4, "direct_absorption_at_589_nm_per_μm": 19, "efficiency_of_an_ideal_solar_cell_0.5_μm_thick_by_direct_absorption_percent": 29.6}, "ground_state": {"method": "r²SCAN", "program": "dft", "energy_above_hull_meV_per_atom": 0, "magnetic_order": "antiferromagnetic"}, "notes_on_the_results": {"notes": ["Every transition is moved up by 0.76 eV, which makes the least direct gap 1.14 eV, as in HSE06. The band gap in HSE06 is 1.05 eV, and without phonons nothing is absorbed between the two.", "The transition across r²SCAN's least direct gap is weak: its Kane energy 2|p|²/m is 0.02 eV, as a mean over polarisations. The first transition at that point whose mean Kane energy is 1 eV or more lies 2.79 eV higher.", "Some polarisation reaches 1 per μm at 1.14 eV, and at 1.29 eV all of them do, a spread of 0.16 eV. The first polarisation lies at 57° from c and the last at 33° from c, 89° apart.", "Up to 8 eV, the mean ε₂, smoothed by 0.1 eV, has peaks of 8.6 at 1.6 eV, 9.4 at 2.3 eV and 6.5 at 6.2 eV.", "Light of 589 nm lies above the direct gap, so the index there is the real part of a complex one, which we haven't tested and which can change fast with the wavelength. The mean index doesn't rise from 656 nm to 486, where it is 2.95 and 2.70, so it has no Abbe number.", "Sunlight (AM1.5G) offers 45.8 mA/cm² above the band gap of 1.05 eV, of which a film 500 nm thick on a mirror, with no reflection at its front, absorbs 42.6 by direct transitions. With only the radiative loss of a perfect absorber with that gap, a film's efficiency would be 29.6%. That is as uncertain as the absorption near the edge.", "The shift exceeds the gap that it corrects, so the strength of the absorption near the edge is uncertain. Where that absorption is strong, the index is uncertain too, even at long wavelengths. In a magnet one shift for all transitions is crude, and those within an ion's own shell, which colour many such crystals, are missing. Its magnetic order, with its orbitals, has less symmetry than the given structure, and so adds to any difference between polarisations. Domains, or warmth, would average that part out.", "The remaining notes are on the crystal's structure and ground state.", "In its magnetic order, a distortion strains the crystal by up to 0.3% and shifts atoms by up to 0.08 Å, which is averaged out in the structure that is given."]}, "run_times": {"this_property": ["HSE06 single point with band energies (24 atoms, 18 k-points, bands at 9 k-points, spin-polarised): 4.0 min on 16 vCPUs (Intel Xeon).", "r²SCAN single point with independent-particle optics (24 atoms, 96 k-points, 48-point k-mesh for the optics, 248 bands, k·p interpolation between the k-points, spin-polarised): 4.7 min on 16 vCPUs (Intel Xeon).", "r²SCAN single point with independent-particle optics (24 atoms, 96 k-points, 1 k-point for the optics, 70 empty bands, spin-polarised): 3.6 min on 16 vCPUs (Intel Xeon).", "Together these used 3.3 vCPU-hours."]}}